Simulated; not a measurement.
{"formula": "YRu", "space_group": "P6_3/mmc", "property": "Bader charges", "method": {"name": "r²SCAN, with Bader's analysis of the density", "program": "our DFT code", "known_error": "In our tests on over 100 crystals, our DFT code's and VASP's mean charges of an element differed by 0.01 e in the median, and by about 0.3 e at most, in perchlorates, where our DFT code's match a calculation with all the electrons."}, "notes": ["A Bader charge is not an oxidation state: in a salt it's usually smaller, and in an alloy it also counts how the atoms share the space.", "Our own script averages the atoms' charges, and gives any maximum of the density on a bond between two like atoms of a non-metal or metalloid to those atoms.", "Electrons between the atoms, as in an electride, count as an atom's unless the density has a maximum there."], "structure": {"cell": {"a": 4.711, "c": 4.779}, "sites": [["Y", "2c", "1/3", "2/3", 0.25], ["Ru", "2a", 0, 0, 0]], "relaxed_in": "r²SCAN", "starting_structure": "a calculated one from the Open Quantum Materials Database"}, "values": {"mean_charges_e": {"Y": 1.59, "Ru": -1.59}, "mean_basin_volumes_Å3": {"Y": 17.0, "Ru": 28.9}}, "ground_state": {"method": "r²SCAN", "program": "our DFT code", "energy_above_hull_meV_per_atom": 42, "magnetic_order": "none"}, "run_times": {"this_property": ["Our DFT code, r²SCAN single point with Bader charges (4 atoms, 14×14×14 k-mesh): 22 s on 4 vCPUs (Intel Xeon)."]}}